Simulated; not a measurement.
{"material": "amorphous Nb₂O₅ on monolayer WSe₂", "family": "amorphous insulators on monolayer channels", "design": {"channel": "WSe2", "host": "Nb", "guest": null, "share": 0.5, "nitrogen": 0}, "what": "one periodic stack of amorphous Nb₂O₅ and monolayer WSe₂, with two interfaces", "formula": "Nb34W12H8O89Se24", "method": "A stack is periodic, with one perfect trigonal prismatic sheet of 12 formula units between the two faces of a film of the insulator. The film was melted and quenched alone by the learned potential PET-MAD, with every mass set to 25 u, and four hydrogens on each face, which extra anions balance (two H₂O in an oxide). Restraints kept it within 21 Å, the anions apart, and each hydrogen on an anion near its face. That potential, with D3's dispersion, laid the sheet on the film and set the stack's height. Then r²SCAN+rVV10 relaxed its atoms for up to about eight steps at Γ, and r²SCAN at one other k-point lined up the sheet and the film's middle by the potentials at their atoms. The insulator's edges are medians over 6 cells of the glass alone, which PET-MAD quenched and r²SCAN relaxed. They are from PBE0 with 1/ε∞ of exact exchange, in one snapshot of PET-MAD's zero-point and 300 K vibrations. The sheet is cut from the 2H crystal, as r²SCAN+rVV10 relaxes that. Its edges are the free sheet's in HSE06, each moved as spin–orbit coupling moves r²SCAN's. The code is our DFT code, but for the crystal, the spin–orbit shifts and the glass's ε∞, which are VASP's.", "check_against_measurements": {"summary": "This method failed its check, against 20 barriers for holes by photoemission on MoS₂ and WS₂ of one or more layers. A change of insulator was 1.31 eV off (root mean square), where 0.5 was allowed and predicting no change gives 1.28. The values were 1.0 eV off, and the worst, one each of TiO₂ and ZnO, 2.5 eV. Three changes of channel on silica were 0.95 eV off, against 0.57. Six conduction edges by internal photoemission were from 0.4 eV too low to 1.4 eV too high. These figures are from before hydrogen was tethered to the anions in the melt. The channel's gap, which the barrier for electrons subtracts, is unchecked, as are the density, the permittivity and the bonds.", "properties": {}}, "caveats": ["The barriers rest on the dipoles of the film's faces, which the potential and the assumed amount of hydrogen set, and the standard errors leave that out. The potential feels no long-range field, and nothing keeps a film unpolarised. So a stack's barriers are for the film's middle, between faces whose own can differ by 2 eV. An insulator that is grown on a sheet may meet it quite differently, and its screening of the sheet's gap isn't included.", "A stack has a gap if r²SCAN gives it over 0.3 eV at its one k-point. The others are averaged in, and the mean is unsound if they are the majority.", "By our own rule, a cell is partly crystallised if its cations' strongest Bragg peak is over half a perfect crystal's. Glassy ones have 0.15 to 0.4 of it, and some lie between.", "The hybrid's gaps of these glasses can miss those of real films by about 2 eV either way. Silica's is 9.9 eV against a measured 8.9 (Afanas'ev and Stesmans, 2000).", "The quick quench leaves defects in some films, such as molecules of water, or silicon with under four anions."], "this_stack": {"electron_barrier_ev": -0.583, "hole_barrier_ev": 4.089, "r2scan_gap_at_one_k_point_ev": 0.795}, "mean_of_all_stacks": {"electron_barrier_ev": -0.594, "hole_barrier_ev": 4.099, "percent_with_a_gap": 100.0}, "partly_crystallised": false, "strongest_bragg_peak_of_the_cations": 0.242, "closest_pair_across_without_hydrogen": {"atoms": "Se–O", "angstrom": 3.05}, "hydrogens_on_no_anion": 0, "oxygens_with_two_or_more_hydrogens": 2, "quench_ps": 15.0, "structure_from_learned_potential": {"lattice_angstrom": [[11.424, 0.0, 0.0], [-5.712, 9.894, 0.0], [0.0, 0.0, 23.415]], "sites_fractional": [["W", 0.1726, 0.6964, 0.0821], ["Se", 0.8404, 0.365, 0.0132], ["Se", 0.841, 0.3647, 0.1549], ["W", 0.3396, 0.0297, 0.0824], ["Se", 0.0059, 0.696, 0.0111], ["Se", 0.0077, 0.698, 0.1537], ["W", 0.1735, 0.1964, 0.0826], ["Se", 0.8389, 0.863, 0.0112], ["Se", 0.8408, 0.8634, 0.154], ["W", 0.3404, 0.5297, 0.083], ["Se", 0.0073, 0.1974, 0.0118], ["Se", 0.0077, 0.1969, 0.154], ["W", 0.5067, 0.8633, 0.0828], ["Se", 0.1735, 0.5294, 0.012], ["Se", 0.174, 0.5311, 0.1538], ["W", 0.5067, 0.3631, 0.0832], ["Se", 0.1732, 0.0297, 0.0111], ["Se", 0.1729, 0.0293, 0.1533], ["W", 0.6738, 0.6967, 0.0831], ["Se", 0.3407, 0.3635, 0.0119], ["Se", 0.3396, 0.3627, 0.154], ["W", 0.8417, 0.0303, 0.083], ["Se", 0.5071, 0.6966, 0.0124], ["Se", 0.5066, 0.6969, 0.154], ["W", 0.6741, 0.1987, 0.084], ["Se", 0.3409, 0.8632, 0.0113], ["Se", 0.3388, 0.8627, 0.1528], ["W", 0.8402, 0.531, 0.0835], ["Se", 0.508, 0.1971, 0.0121], ["Se", 0.5053, 0.1955, 0.1543], ["W", 0.0059, 0.8629, 0.0822], ["Se", 0.6736, 0.53, 0.0121], ["Se", 0.6729, 0.5299, 0.1545], ["W", 0.007, 0.3638, 0.0833], ["Se", 0.6747, 0.0326, 0.0136], ["Se", 0.6747, 0.0305, 0.1537], ["O", 0.8747, 0.8633, 0.7403], ["O", 0.2615, 0.9671, 0.8296], ["O", 0.834, 0.2824, 0.7513], ["O", 0.0876, 0.8941, 0.4127], ["O", 0.463, 0.3788, 0.6391], ["O", 0.506, 0.1519, 0.4944], ["O", 0.1866, 0.2278, 0.8764], ["O", 0.6534, 0.929, 0.3333], ["O", 0.9127, 0.262, 0.6292], ["O", 0.5878, 0.8278, 0.6042], ["O", 0.1238, 0.5195, 0.6009], ["O", 0.7668, 0.0592, 0.8171], ["Nb", 0.425, 0.0945, 0.4207], ["O", 0.2808, 0.3967, 0.6044], ["O", 0.8722, 0.8952, 0.6281], ["O", 0.8642, 0.9295, 0.4078], ["Nb", 0.6962, 0.6862, 0.7601], ["O", 0.2236, 0.6588, 0.3302], ["O", 0.5042, 0.9946, 0.8175], ["O", 0.6232, 0.0099, 0.7069], ["O", 0.9629, 0.9933, 0.8733], ["Nb", 0.9, 0.0788, 0.4723], ["Nb", 0.2098, 0.2472, 0.3757], ["Nb", 0.3528, 0.4215, 0.5085], ["O", 0.8147, 0.8074, 0.3149], ["O", 0.4884, 0.9012, 0.5191], ["O", 0.3374, 0.1878, 0.4011], ["Nb", 0.4252, 0.1005, 0.794], ["O", 0.4776, 0.9776, 0.265], ["O", 0.5257, 0.5402, 0.7272], ["Nb", 0.7178, 0.4425, 0.7893], ["O", 0.1507, 0.4168, 0.6874], ["O", 0.1659, 0.4194, 0.5123], ["O", 0.1543, 0.7252, 0.6358], ["Nb", 0.1712, 0.7802, 0.3615], ["O", 0.2764, 0.2357, 0.5356], ["O", 0.7908, 0.604, 0.7347], ["Nb", 0.2858, 0.216, 0.6169], ["Nb", 0.5688, 0.7916, 0.5215], ["O", 0.8267, 0.2292, 0.9026], ["Nb", 0.3595, 0.458, 0.6914], ["O", 0.2721, 0.6175, 0.4394], ["O", 0.3366, 0.8004, 0.708], ["O", 0.3255, 0.4166, 0.4269], ["O", 0.4786, 0.6457, 0.3441], ["Nb", 0.0788, 0.3323, 0.5932], ["O", 0.893, 0.0881, 0.7071], ["O", 0.4306, 0.6089, 0.5282], ["Nb", 0.6682, 0.8032, 0.3666], ["O", 0.4388, 0.714, 0.8105], ["O", 0.9318, 0.4379, 0.5343], ["O", 0.9343, 0.7175, 0.5978], ["O", 0.4285, 0.938, 0.6226], ["O", 0.1358, 0.8376, 0.7289], ["O", 0.2259, 0.7144, 0.8673], ["Nb", 0.0834, 0.5222, 0.4837], ["O", 0.7454, 0.4259, 0.4376], ["Nb", 0.2606, 0.5866, 0.8376], ["O", 0.5793, 0.8842, 0.9094], ["Nb", 0.7818, 0.1721, 0.6888], ["Nb", 0.5131, 0.8329, 0.6742], ["O", 0.5238, 0.4368, 0.4978], ["O", 0.0889, 0.683, 0.4289], ["Nb", 0.8948, 0.9987, 0.8016], ["O", 0.8045, 0.1446, 0.4349], ["O", 0.667, 0.1985, 0.6337], ["O", 0.3364, 0.9402, 0.3665], ["O", 0.0838, 0.1674, 0.6258], ["O", 0.9856, 0.414, 0.4243], ["Nb", 0.6094, 0.326, 0.6368], ["O", 0.5896, 0.1716, 0.3852], ["O", 0.4282, 0.165, 0.6008], ["Nb", 0.1013, 0.8313, 0.4928], ["O", 0.0773, 0.4289, 0.8568], ["O", 0.0825, 0.065, 0.7621], ["O", 0.7227, 0.8198, 0.8228], ["Nb", 0.9094, 0.3005, 0.8314], ["Nb", 0.1738, 0.5943, 0.6877], ["O", 0.5949, 0.7998, 0.4413], ["Nb", 0.9645, 0.5645, 0.6], ["O", 0.7791, 0.9282, 0.5204], ["O", 0.3555, 0.2279, 0.8051], ["Nb", 0.2561, 0.9044, 0.6647], ["O", 0.296, 0.9381, 0.4735], ["O", 0.6551, 0.5489, 0.8233], ["O", 0.9741, 0.1935, 0.5318], ["O", 0.338, 0.5343, 0.8983], ["O", 0.677, 0.6218, 0.4048], ["Nb", 0.2091, 0.2501, 0.7922], ["O", 0.9861, 0.7384, 0.8335], ["O", 0.2658, 0.2646, 0.704], ["Nb", 0.7901, 0.3003, 0.3997], ["Nb", 0.142, 0.7818, 0.8068], ["O", 0.0559, 0.8024, 0.3125], ["O", 0.618, 0.7833, 0.7168], ["O", 0.8913, 0.6971, 0.4882], ["Nb", 0.5854, 0.889, 0.8359], ["O", 0.3922, 0.0633, 0.7183], ["O", 0.1758, 0.0279, 0.6548], ["O", 0.1007, 0.6807, 0.5303], ["O", 0.0797, 0.1761, 0.4297], ["O", 0.0221, 0.9397, 0.5179], ["O", 0.7553, 0.4632, 0.5987], ["O", 0.6404, 0.3548, 0.7126], ["O", 0.9697, 0.5192, 0.6758], ["O", 0.098, 0.0883, 0.3259], ["O", 0.151, 0.6098, 0.7689], ["O", 0.0112, 0.2112, 0.8053], ["O", 0.2854, 0.4407, 0.7776], ["Nb", 0.9803, 0.9105, 0.3516], ["O", 0.5929, 0.2651, 0.8161], ["Nb", 0.4089, 0.0054, 0.5489], ["O", 0.6837, 0.6782, 0.5335], ["Nb", 0.3022, 0.5651, 0.3705], ["O", 0.2242, 0.9252, 0.5701], ["Nb", 0.8594, 0.8072, 0.5568], ["Nb", 0.9986, 0.0107, 0.6812], ["O", 0.1931, 0.3866, 0.3376], ["O", 0.4008, 0.3501, 0.3126], ["O", 0.8272, 0.3374, 0.3292], ["O", 0.3683, 0.6264, 0.6681], ["Nb", 0.7062, 0.5563, 0.4675], ["O", 0.8617, 0.4471, 0.8283], ["H", 0.5397, 0.959, 0.2447], ["H", 0.4445, 0.448, 0.3098], ["H", 0.5071, 0.9819, 0.3039], ["H", 0.4715, 0.331, 0.3225], ["H", 0.7472, 0.1408, 0.9052], ["H", 0.4325, 0.5618, 0.8959], ["H", 0.0478, 0.0767, 0.8839], ["H", 0.2633, 0.2297, 0.8943]]}, "structure_after_r2scan": {"lattice_angstrom": [[11.424, 0.0, 0.0], [-5.712, 9.894, 0.0], [0.0, 0.0, 23.415]], "sites_fractional": [["W", 0.1757, 0.7118, 0.0891], ["Se", 0.8435, 0.3804, 0.0188], ["Se", 0.8436, 0.3796, 0.1617], ["W", 0.3434, 0.0456, 0.0894], ["Se", 0.009, 0.7119, 0.0179], ["Se", 0.0103, 0.7127, 0.161], ["W", 0.176, 0.212, 0.0898], ["Se", 0.8426, 0.8783, 0.018], ["Se", 0.8439, 0.8792, 0.1612], ["W", 0.3427, 0.5456, 0.0898], ["Se", 0.0104, 0.2127, 0.0181], ["Se", 0.01, 0.2122, 0.1614], ["W", 0.5091, 0.8785, 0.0894], ["Se", 0.1756, 0.5448, 0.0183], ["Se", 0.176, 0.5458, 0.1611], ["W", 0.5099, 0.3787, 0.09], ["Se", 0.1764, 0.0457, 0.0182], ["Se", 0.1765, 0.0451, 0.1609], ["W", 0.6766, 0.7125, 0.0901], ["Se", 0.3433, 0.3786, 0.0188], ["Se", 0.3428, 0.3791, 0.1611], ["W", 0.8448, 0.0458, 0.0895], ["Se", 0.5098, 0.7116, 0.0188], ["Se", 0.5094, 0.7126, 0.1613], ["W", 0.6769, 0.214, 0.0901], ["Se", 0.343, 0.8787, 0.0176], ["Se", 0.3413, 0.8777, 0.1602], ["W", 0.8435, 0.5461, 0.0901], ["Se", 0.5104, 0.2128, 0.0183], ["Se", 0.5092, 0.2119, 0.1613], ["W", 0.0095, 0.8786, 0.0894], ["Se", 0.6765, 0.5457, 0.0187], ["Se", 0.6764, 0.5457, 0.1615], ["W", 0.0094, 0.3786, 0.0899], ["Se", 0.6773, 0.0471, 0.0194], ["Se", 0.6782, 0.0461, 0.1601], ["O", 0.8714, 0.8614, 0.7398], ["O", 0.2526, 0.9577, 0.8254], ["O", 0.8328, 0.2763, 0.749], ["O", 0.0873, 0.8859, 0.411], ["O", 0.4637, 0.3724, 0.6369], ["O", 0.5002, 0.1441, 0.493], ["O", 0.1837, 0.2379, 0.875], ["O", 0.662, 0.9316, 0.3344], ["O", 0.9136, 0.2603, 0.6255], ["O", 0.5847, 0.8204, 0.604], ["O", 0.1278, 0.5169, 0.5995], ["O", 0.7648, 0.0569, 0.8155], ["Nb", 0.4217, 0.0829, 0.4185], ["O", 0.2842, 0.3943, 0.6026], ["O", 0.8722, 0.8877, 0.628], ["O", 0.8684, 0.9233, 0.407], ["Nb", 0.6949, 0.6847, 0.7593], ["O", 0.2198, 0.6465, 0.3278], ["O", 0.5011, 0.9925, 0.8135], ["O", 0.6227, 0.0111, 0.7031], ["O", 0.9679, 0.9908, 0.8711], ["Nb", 0.9042, 0.0712, 0.4707], ["Nb", 0.211, 0.238, 0.3719], ["Nb", 0.3535, 0.4166, 0.5054], ["O", 0.8123, 0.7986, 0.3145], ["O", 0.4886, 0.8953, 0.5176], ["O", 0.3382, 0.1806, 0.3992], ["Nb", 0.4175, 0.093, 0.7916], ["O", 0.4973, 0.0127, 0.2728], ["O", 0.5266, 0.5379, 0.7239], ["Nb", 0.7168, 0.44, 0.7841], ["O", 0.1509, 0.4117, 0.685], ["O", 0.1706, 0.4167, 0.5102], ["O", 0.1539, 0.7184, 0.6341], ["Nb", 0.1697, 0.7692, 0.3576], ["O", 0.2741, 0.231, 0.5337], ["O", 0.7889, 0.604, 0.731], ["Nb", 0.287, 0.2122, 0.6149], ["Nb", 0.5722, 0.7873, 0.5204], ["O", 0.8217, 0.2263, 0.9021], ["Nb", 0.3602, 0.4541, 0.6888], ["O", 0.2745, 0.6113, 0.4365], ["O", 0.3339, 0.7958, 0.7074], ["O", 0.328, 0.4113, 0.4244], ["O", 0.4795, 0.6464, 0.3435], ["Nb", 0.0798, 0.3294, 0.5908], ["O", 0.8899, 0.0856, 0.7028], ["O", 0.4336, 0.6048, 0.5255], ["Nb", 0.6696, 0.7993, 0.3648], ["O", 0.4333, 0.7096, 0.8115], ["O", 0.9394, 0.4279, 0.5323], ["O", 0.94, 0.7155, 0.5948], ["O", 0.4244, 0.9315, 0.6212], ["O", 0.1291, 0.8315, 0.725], ["O", 0.2135, 0.7043, 0.8636], ["Nb", 0.0873, 0.5179, 0.4793], ["O", 0.7454, 0.4176, 0.4366], ["Nb", 0.2574, 0.579, 0.8374], ["O", 0.5786, 0.8907, 0.9078], ["Nb", 0.7814, 0.1717, 0.6851], ["Nb", 0.5102, 0.8308, 0.6733], ["O", 0.5248, 0.4302, 0.4983], ["O", 0.0911, 0.6768, 0.4266], ["Nb", 0.8931, 0.9945, 0.8015], ["O", 0.8082, 0.137, 0.4346], ["O", 0.6669, 0.1934, 0.6264], ["O", 0.3323, 0.9278, 0.3658], ["O", 0.0848, 0.1654, 0.6243], ["O", 0.9867, 0.4065, 0.4214], ["Nb", 0.6124, 0.3226, 0.6298], ["O", 0.5896, 0.1548, 0.3865], ["O", 0.4254, 0.1581, 0.5984], ["Nb", 0.0997, 0.824, 0.4909], ["O", 0.0713, 0.4202, 0.8519], ["O", 0.0802, 0.0612, 0.7587], ["O", 0.7201, 0.8175, 0.8224], ["Nb", 0.9007, 0.2917, 0.8307], ["Nb", 0.1756, 0.5907, 0.6858], ["O", 0.6013, 0.7986, 0.441], ["Nb", 0.9659, 0.5575, 0.5967], ["O", 0.7805, 0.9251, 0.5216], ["O", 0.3453, 0.2183, 0.805], ["Nb", 0.2508, 0.8992, 0.6632], ["O", 0.2955, 0.9274, 0.4714], ["O", 0.6552, 0.5467, 0.8199], ["O", 0.9802, 0.1886, 0.5294], ["O", 0.3277, 0.5359, 0.9015], ["O", 0.678, 0.6168, 0.4064], ["Nb", 0.2049, 0.2485, 0.7916], ["O", 0.9767, 0.7317, 0.8293], ["O", 0.267, 0.2623, 0.7025], ["Nb", 0.7881, 0.2909, 0.3992], ["Nb", 0.1331, 0.7721, 0.8046], ["O", 0.0519, 0.7926, 0.3104], ["O", 0.6109, 0.7826, 0.7194], ["O", 0.8933, 0.6899, 0.487], ["Nb", 0.583, 0.8876, 0.8348], ["O", 0.3851, 0.0574, 0.7156], ["O", 0.1747, 0.0252, 0.6515], ["O", 0.1037, 0.6737, 0.5275], ["O", 0.083, 0.1704, 0.4274], ["O", 0.0205, 0.9346, 0.5148], ["O", 0.7566, 0.4599, 0.5895], ["O", 0.6541, 0.357, 0.7043], ["O", 0.9636, 0.5093, 0.6714], ["O", 0.0983, 0.0798, 0.3242], ["O", 0.1433, 0.6035, 0.765], ["O", 0.0061, 0.2023, 0.8025], ["O", 0.2847, 0.4394, 0.7765], ["Nb", 0.9807, 0.9011, 0.3492], ["O", 0.5859, 0.2638, 0.8073], ["Nb", 0.4071, 0.9966, 0.5468], ["O", 0.6861, 0.6744, 0.5328], ["Nb", 0.3028, 0.5562, 0.3676], ["O", 0.2215, 0.919, 0.5676], ["Nb", 0.8613, 0.8038, 0.5567], ["Nb", 0.9992, 0.011, 0.6804], ["O", 0.1963, 0.3778, 0.334], ["O", 0.3936, 0.3313, 0.3094], ["O", 0.8217, 0.3262, 0.3288], ["O", 0.3676, 0.623, 0.6672], ["Nb", 0.7075, 0.5486, 0.468], ["O", 0.8554, 0.4404, 0.825], ["H", 0.5333, 0.9746, 0.2461], ["H", 0.4224, 0.4148, 0.2887], ["H", 0.5513, 0.0235, 0.3063], ["H", 0.4698, 0.3169, 0.3121], ["H", 0.7449, 0.1389, 0.9121], ["H", 0.4196, 0.5812, 0.9157], ["H", 0.0468, 0.0753, 0.8855], ["H", 0.2612, 0.2535, 0.8973]]}, "definitions": "The barrier for holes is the channel's valence edge less the insulator's, and that for electrons is the insulator's conduction edge less the channel's. By our own rule, the glass's valence edge passes over one filled level for every 20 anions, which in oxides usually puts it 0.2 to 0.7 eV under the highest, and with nitrogen can put it further. Its conduction edge passes over up to as many empty levels that are spread over fewer than ten atoms.", "run_times": ["r²SCAN and HSE06 on the channel in our DFT code, 2 runs (3 to 12 atoms): 24 to 45 s each on 16 vCPUs (AMD EPYC, Intel Xeon).", "melt, quench and vibrations of the glass with PET-MAD, 6 runs (98 atoms): 1,696 to 1,790 s each on 4 vCPUs (Intel Xeon).", "r²SCAN relaxation of the glass in our DFT code, 6 runs (98 atoms): 217 to 749 s each on 16 vCPUs (AMD EPYC, Intel Xeon).", "levels of the glass in our DFT code, once with HSE06 and twice with dielectric-dependent PBE0, 6 runs (98 atoms): 242 to 459 s each on 16 vCPUs (AMD EPYC).", "melt and quench of the film with PET-MAD, 16 runs (131 atoms): 1,383 to 2,954 s each on 4 vCPUs (AMD EPYC, Intel Xeon).", "relaxation of the sheet on the film with PET-MAD and D3, 16 runs (167 atoms): 386 to 960 s each on 4 vCPUs (AMD EPYC, Intel Xeon).", "r²SCAN+rVV10 relaxation of the stack in our DFT code, 16 runs (167 atoms): 91 to 175 s each on 16 vCPUs (AMD EPYC, Intel Xeon)."]}